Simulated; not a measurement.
{"material": "amorphous SiO₂", "defect": "Gd in place of Si", "method": "These results are calculated by density functional theory, in the hybrid HSE06 unless a key names another functional. The film is modelled by 6 periodic cells, with no surface, which were chosen from 12 for a low energy, a wide gap and few dangling bonds. First the learned potential PET-MAD-S 1.6 quenched them from the melt at about 80 K/ps, with springs to keep hot anions from pairing. r²SCAN then aged each by keeping whichever of over 100 local disturbances lowered it, and r²SCAN+rVV10 relaxed it to zero stress. Plain r²SCAN then relaxed its atoms once more. Each site is a random Si atom of a cell. The film only relaxes about the defect, and isn't melted or annealed with it, so an impurity that was there during growth may be bonded otherwise. Our plane-wave PAW DFT code relaxed each charge at fixed volume and spin, first in r²SCAN (500 eV) from distorted starts and from the neighbouring charges' structures, and then in HSE06 (450 eV) from the best of those, at the k-point (¼, ¼, ¼), with Γ too for the band edges. Spin–orbit coupling and zero-point motion are left out. Charged cells have Kumagai and Oba's correction, and vertical levels that of Gake et al., both in our own code, with the film's dielectric constants from perturbation theory in r²SCAN, at Γ in one to three of its cells.", "known_error": "In our tests, mostly on vacancies, H and main-group guests in oxides and nitrides, a site's thermodynamic level in HSE06 moved by 0.05 eV in VASP at the same structures (root mean square), by 0.2 in a cell four times as large, and by 0.2 with 60% more starts, which moved a mean of six sites by 0.1. Most hardly moved, and a few by 1 eV or more. Those starts moved HSE06's vertical levels by 0.4 eV, and formation energies in both HSE06 and r²SCAN by 0.2, apart from two sites in Si₃N₄. Where we compared them, HSE06's gaps of such cells lay from about 1.5 eV under measured ones (SiO₂ and AlN) to about 1 over (Nb₂O₅), so whether a level near an edge is in a real film's gap isn't settled.", "check_against_measurements": "In HSE06, eleven vertical levels in amorphous oxides were 0.9 eV from measured absorption, photoemission and detrapping energies (root mean square), which misses our bar of 0.6, though an absorption also has the attraction that these leave out. The error in a change was 1.2 eV, against 2.1 for predicting none. HSE06's thermodynamic levels in two silicate glasses failed against redox potentials in melts: under 80% of pairs were in order, and changes were worse than predicting none. A melt compensates each charge and these cells don't, and the errors follow the defect's charge, by about 1 eV for each unit.", "warnings": ["Where a relaxed state has an unpaired hole on the film's anions, its spin was only tried parallel to the 4f shell's.", "Some of these results are doubtful; see the notes after them."], "definitions": "A level is the Fermi level at which two relaxed charges are equal in energy, whatever barrier lies between them. A vertical level keeps the atoms of its first charge, and has no attraction between electron and hole. Each method's edges are its own highest filled and lowest empty levels of the same cell with nothing added. They can be tail states, and they and the film's own traps can lie on the miscoordinated atoms that a fast quench leaves. U is the level at which a charge gains an electron less that at which it loses one. It is given only at sites where every carrier is on or beside the defect, and the spin on the Gd changes in both steps with no bond between anions made or broken, so its mean needn't be the difference of the mean levels. A carrier counts as spread if under about half of it lies in a sphere of 15 atoms' volume. So small a cell can't hold a shallow, hydrogen-like state. A state with no unpaired electron is spin-restricted. Each method has its own state of each charge, which is the lowest that it found, except that one with a spread carrier has to be 0.7 eV lower to count, and one with a carrier trapped elsewhere 0.5 eV. Charges that weren't tried can be lower, as the film itself can trap further carriers. A bond is any contact within 0.45 Å of the covalent radii's sum that no third atom bridges at over 80°. Formation energies have the Fermi level at the method's own valence edge, and exchange atoms with hcp Gd and Si. They leave out what the glass itself gained, where undoing the defect shows a gain. If the Gd held all the change, its formal valence would be the charge plus 4.", "charges_tried": ["0", "−1"], "sites": 6, "levels": [{"charges": "0/−1", "above_valence_edge_in_hse06_ev": {"mean": 2.05, "standard_deviation": 0.4, "sites": 6}, "below_conduction_edge_in_hse06_ev": {"mean": 5.44, "standard_deviation": 0.42, "sites": 6}, "above_valence_edge_by_site_in_hse06_ev": [1.59, 1.83, 1.93, 1.98, 2.2, 2.75], "above_valence_edge_in_r2scan_ev": {"mean": 1.32, "standard_deviation": 0.37, "sites": 6}, "notes_on_hse06": ["At all 6 sites the spin changes on the atoms beside the Gd, and hardly on the Gd itself."]}], "vertical_levels": [{"from_charge": "0", "to_charge": "−1", "above_valence_edge_in_hse06_ev": {"mean": 3.97, "standard_deviation": 0.56, "sites": 6}, "below_conduction_edge_in_hse06_ev": {"mean": 3.52, "standard_deviation": 0.58, "sites": 6}, "above_valence_edge_by_site_in_hse06_ev": [3.14, 4.22, 3.73, 3.98, 3.93, 4.83]}, {"from_charge": "−1", "to_charge": "0", "above_valence_edge_in_hse06_ev": {"mean": 0.89, "standard_deviation": 0.14, "sites": 6}, "below_conduction_edge_in_hse06_ev": {"mean": 6.6, "standard_deviation": 0.17, "sites": 6}, "above_valence_edge_by_site_in_hse06_ev": [0.77, 0.74, 0.89, 0.86, 1.08, 1.03]}], "states_in_hse06": [{"charge": "0", "sites_by_where_its_carriers_lie": {"on or beside the defect": 6}, "sites_where_it_is_the_lowest_of_the_charges_tried_somewhere_in_the_gap": 6, "sites_by_unpaired_electrons": {"8": 6}, "sites_by_element_with_most_spin": {"Gd": 6}, "spin_on_the_added_Gd_where_the_state_has_unpaired_electrons": {"mean": 6.97, "standard_deviation": 0.01, "sites": 6}, "bonds_of_the_added_Gd": {"O": {"mean_number": 5.3, "mean_length_angstrom": 2.33}}, "formation_energy_in_r2scan_ev": {"mean": 2.04, "standard_deviation": 0.28, "sites": 6}}, {"charge": "−1", "sites_by_where_its_carriers_lie": {"on or beside the defect": 6}, "sites_where_it_is_the_lowest_of_the_charges_tried_somewhere_in_the_gap": 6, "sites_by_unpaired_electrons": {"7": 6}, "sites_by_element_with_most_spin": {"Gd": 6}, "spin_on_the_added_Gd_where_the_state_has_unpaired_electrons": {"mean": 6.98, "standard_deviation": 0.0, "sites": 6}, "bonds_of_the_added_Gd": {"O": {"mean_number": 5.2, "mean_length_angstrom": 2.31}}, "formation_energy_in_r2scan_ev": {"mean": 3.36, "standard_deviation": 0.5, "sites": 6}}], "film": {"cells": 6, "atoms_in_a_cell": {"O": 72, "Si": 36}, "atoms_of_all_its_cells_by_number_of_bonds_in_r2scan": {"O": {"2": 432}, "Si": {"4": 216}}, "density_in_r2scan_rvv10_g_per_cm3": 2.26, "static_dielectric_constant_in_r2scan": 3.8, "electronic_dielectric_constant_in_r2scan": 2.14, "gap_in_hse06_ev": 7.49, "gap_in_r2scan_ev": 6.37, "cells_found_to_trap_one_hole_stably_with_nothing_added_in_hse06": "2 of 6", "cells_found_to_trap_one_electron_stably_with_nothing_added_in_hse06": "1 of 6"}, "notes_on_the_results": {"warnings": ["HSE06 often shares a hole between two O in silica, as at five of our six sites of Al there, where spin resonance finds it on one."]}, "run_times": ["a batch of r²SCAN relaxations in our DFT code, 52 runs (108 atoms): 15 to 881 s each on 16 vCPUs (AMD EPYC, Intel Xeon).", "a batch of r²SCAN single points in our DFT code, 6 runs (108 atoms): 9 to 12 s each on 16 vCPUs (AMD EPYC).", "a batch of HSE06 relaxations in our DFT code, 24 runs (108 atoms): 73 to 2,268 s each on 16 vCPUs (AMD EPYC).", "a batch of HSE06 single points in our DFT code, 12 runs (108 atoms): 28 to 513 s each on 16 vCPUs (AMD EPYC)."]}